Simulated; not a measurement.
{"formula": "Ca3Mg7Zn4", "space_group": "C2/m", "property": "plasma frequency and Fermi velocity", "method": {"name": "r²SCAN", "program": "The DFT code and BoltzTraP2 26.3.1", "known_error": "In our tests on 28 metals, its plasma frequencies missed the measured ones by 13% in the median and were mostly too high, most of all in the magnets Fe and FeSn, at 1.7 and 2.6 times the measured."}, "notes": ["BoltzTraP2 interpolated the bands from 3989 irreducible k-points. The sums over the Fermi surface are at 300 K, without spin–orbit coupling. The plasma frequency is Drude's, unscreened. All electrons are taken to have one mean free path λ, which isn't calculated. Correlations that make electrons heavier are left out."], "structure": {"cell": {"a": 16.77, "b": 4.458, "c": 10.658, "beta": 124.95}, "sites": [["Ca", "2a", 0, 0, 0], ["Ca", "4i", 0.3071, 0, 0.2963], ["Mg", "2c", 0, 0, 0.5], ["Mg", "4i", 0.1647, 0, 0.4261], ["Mg", "4i", 0.3192, 0, 0.9856], ["Mg", "4i", 0.4897, 0, 0.7041], ["Zn", "4i", 0.112, 0, 0.8233], ["Zn", "4i", 0.3374, 0, 0.7395]], "relaxed_in": "r²SCAN", "starting_structure": "a calculated one from the Alexandria database"}, "values": {"plasma_frequency_eV": 4.74, "rms_fermi_velocity_1e5_m_per_s": 5.9, "resistivity_times_mean_free_path_1e-16_ohm_m2": 13.9, "lowest_plasma_frequency_eV": 3.86, "highest_plasma_frequency_eV": 5.81, "resistivity_times_mean_free_path_along_best_axis_1e-16_ohm_m2": 9.75, "resistivity_times_mean_free_path_along_worst_axis_1e-16_ohm_m2": 19.3}, "ground_state": {"method": "r²SCAN", "program": "dft", "energy_above_hull_meV_per_atom": 21, "magnetic_order": "none"}, "notes_on_the_results": {"notes": ["The plasma frequency is 5.81 eV along b, 4.34 at 9° from the normal to the bc plane and 3.86 at 9° from c, with a root mean square of 4.74. On their own k-mesh, these sums have 0.58 states per eV and atom at the Fermi level.", "The resistivity times λ is 9.75 × 10⁻¹⁶ Ω m² along b, 16.5 at 2° from the normal to the bc plane and 19.3 at 2° from c, with a harmonic mean of 13.9."]}, "run_times": {"this_property": ["r²SCAN single point with band energies, 10 runs (14 atoms, 135 k-points): from 15 s (bands at 85 k-points) to 90 s (bands at 1,994 k-points) on 16 vCPUs (AMD EPYC), summing to 6.9 min.", "BoltzTraP2, band interpolation and Boltzmann transport, 4 runs (14 atoms): from 4 s (9 bands, 85 irreducible k-points) to 13 s (10 bands, 1,256 irreducible k-points) on 4 vCPUs (AMD EPYC), summing to 27 s.", "BoltzTraP2, band interpolation and Boltzmann transport (14 atoms, 10 bands, 3,989 irreducible k-points): 39 s on 32 vCPUs (Intel Xeon).", "Together these used 2.2 vCPU-hours."]}}